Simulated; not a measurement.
{"formula": "ZnCoO(PO4)", "space_group": "P-1", "property": "refractive index and optical absorption", "method": {"name": "r²SCAN+U by independent particles, moved to HSE06's gap, without excitons, local fields, phonons or spin–orbit coupling", "program": "dft", "known_error": "We have no test on magnets, and in our tests on 54 other crystals with direct gaps over 1.2 eV, it missed the refractive index measured below the gap by 3% on average."}, "notes": ["The onsets share the error of HSE06's gap. In our tests on 44 magnetic insulators of 3d metals, HSE06 missed the measured gap, mostly an edge of absorption, by 0.7 eV on average, and was usually too wide.", "The remaining notes are on the crystal's structure and ground state.", "In our tests on oxides, the gap in r²SCAN with a U missed measured ones by 0.5 eV on average, and was about as often too wide as too narrow.", "r²SCAN+U can choose the wrong magnetic order, or give one to a crystal that really has none."], "caution": "Some of these results are doubtful; see the notes after them.", "values": {"refractive_index_at_long_wavelengths": 2.04, "electronic_permittivity": 4.16, "refractive_index_at_589_nm": 2.21, "refractive_index_at_589_nm_by_polarisation": {"at 37° from a": 1.93, "at 50° from b": 2.05, "along c": 2.6}, "birefringence_at_long_wavelengths": 0.415, "birefringence_at_589_nm": 0.662, "abbe_number": null, "onset_of_direct_absorption_at_1_per_μm_eV": 2.75, "onset_above_band_gap_eV": 0.1, "onset_of_direct_absorption_at_10_per_μm_eV": 2.9, "direct_absorption_at_589_nm_per_μm": 0, "efficiency_of_an_ideal_solar_cell_0.5_μm_thick_by_direct_absorption_percent": 7.6}, "structure": {"cell": {"a": 5.28, "b": 5.418, "c": 6.813, "alpha": 106.87, "beta": 106.44, "gamma": 98.28}, "sites": [["Zn", "2i", 0.2584, 0.634, 0.2439], ["Co", "1a", 0, 0, 0], ["Co", "1b", 0, 0, 0.5], ["P", "2i", 0.3263, 0.6091, 0.7414], ["O", "2i", 0.0948, 0.9313, 0.2538], ["O", "2i", 0.1402, 0.6565, 0.8814], ["O", "2i", 0.2479, 0.7267, 0.5614], ["O", "2i", 0.312, 0.3057, 0.6467], ["O", "2i", 0.3697, 0.2874, 0.1165]], "relaxed_in": "r²SCAN+U (U = 2.3 eV on Co)", "starting_structure": "a calculated one from the Alexandria database"}, "ground_state": {"method": "r²SCAN+U", "program": "dft", "energy_above_hull_meV_per_atom": 66, "magnetic_order": "antiferromagnetic", "kind_of_order_is_decided_in_this_method": false}, "notes_on_the_results": {"notes": ["Every transition is moved up by 1.37 eV, which makes the least direct gap 2.73 eV, as in HSE06. The band gap in HSE06 is 2.65 eV, and without phonons nothing is absorbed between the two.", "The transition across r²SCAN+U's least direct gap is weak: its Kane energy 2|p|²/m is 0.05 eV, as a mean over polarisations. The first transition at that point whose mean Kane energy is 1 eV or more lies 0.24 eV higher.", "Some polarisation reaches 1 per μm at 2.73 eV, and at 2.83 eV all of them do, a spread of 0.11 eV. The first polarisation lies at 33° from a and the last at 44° from a, 74° apart.", "Up to 10 eV, the mean ε₂, smoothed by 0.1 eV, has a peak of 5.3 at 3.0 eV.", "The mean index rises by 0.2450 from 656 to 486 nm, for an Abbe number of 4.9, which doesn't count, since the crystal absorbs at or near those wavelengths.", "Sunlight (AM1.5G) offers 4.5 mA/cm² above the band gap of 2.65 eV, of which a film 500 nm thick on a mirror, with no reflection at its front, absorbs 3.5 by direct transitions. With only the radiative loss of a perfect absorber with that gap, a film's efficiency would be 7.6%. That is as uncertain as the absorption near the edge.", "The shift exceeds the gap that it corrects, so the strength of the absorption near the edge is uncertain. Where that absorption is strong, the index is uncertain too, even at long wavelengths. In a magnet one shift for all transitions is crude, and those within an ion's own shell, which colour many such crystals, are missing."]}, "run_times": {"this_property": ["HSE06 single point with band energies, 2 runs (32 atoms, 3×3×3 k-mesh, bands at 10 k-points, spin-polarised): 1.8 min each on 16 vCPUs (AMD EPYC).", "PBEsol+U single point, 2 runs (32 atoms, 8 k-points, spin-polarised): 14 to 21 s each on 4 vCPUs (AMD EPYC).", "PBEsol+U search for the lowest filling of the orbitals (32 atoms, 8 k-points, spin-polarised, light settings): 2.4 min on 4 vCPUs (AMD EPYC).", "r²SCAN+U single point with independent-particle optics (32 atoms, 144 k-points, 72-point k-mesh for the optics, 230 bands, k·p interpolation between the k-points, spin-polarised): 2.5 min on 16 vCPUs (AMD EPYC).", "r²SCAN+U single point with independent-particle optics (32 atoms, 144 k-points, 1 k-point for the optics, 60 empty bands, spin-polarised): 2.2 min on 16 vCPUs (AMD EPYC).", "Together these used 2.4 vCPU-hours."]}}